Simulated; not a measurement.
{"formula": "CsSbS2", "space_group": "P2_1/c", "property": "relaxed structure and ground state", "method": {"name": "r²SCANh", "program": "dft", "in_general": "The crystal is relaxed with density functional theory in a plane-wave PAW code, using r²SCANh, a hybrid of r²SCAN with a tenth of exact exchange, with spin. DFT starts from a learned potential's guess (PET-MAD or PET-OMat) where that lies near the starting structure, and from the starting structure too where the guess goes far. A few collinear magnetic orders are tried wherever a moment survives, and the relaxation keeps the starting symmetry unless such an order lowers it. All this is at 0 K, for perfectly ordered crystals, without zero-point energy, spin–orbit coupling, a Hubbard U or long-range dispersion forces. Here r²SCAN relaxes each crystal first and searches its magnetic orders. r²SCANh then relaxes it again on a coarser k-mesh, and its energy is corrected to the usual mesh by the change that r²SCAN shows between the two. That leaves an error of about 2 meV per atom in an insulator, and up to 20 in a metal. Where both functionals give a crystal no moments and a gap of over 0.15 eV, and r²SCAN shows that the coarser mesh displaces its structure, that is corrected in the same way."}, "structure": {"cell": {"a": 7.868, "b": 9.911, "c": 7.068, "beta": 100.69}, "sites": [["Cs", "4e", 0.1523, 0.073, 0.2837], ["Sb", "4e", 0.394, 0.6618, 0.3413], ["S", "4e", 0.1918, 0.7474, 0.5421], ["S", "4e", 0.3036, 0.0651, 0.8041]], "relaxed_in": "r²SCANh", "starting_structure": "a measured one from the Crystallography Open Database", "before_relaxation": {"space_group": "P2_1/c", "cell": {"a": 7.715, "b": 9.784, "c": 7.059, "beta": 101.44}, "sites": [["Cs", "4e", 0.1556, 0.0738, 0.2877], ["Sb", "4e", 0.3987, 0.6651, 0.3505], ["S", "4e", 0.1885, 0.7451, 0.5447], ["S", "4e", 0.3118, 0.0662, 0.8022]]}}, "values": {"volume_Å3_per_atom": 33.84, "density_g_per_cm3": 3.91, "formation_energy_eV_per_atom": -0.883, "band_gap_eV": 2.69, "least_direct_gap_eV": 2.83, "magnetic_order": "none"}, "measured": ["Measured at an unlisted temperature: a = 7.715 Å, b = 9.784 Å, c = 7.059 Å and β = 101.44° (Doklady Akademii Nauk SSSR 251, 603, 1980; COD 1530125). The relaxed volume is 3.7% larger. In the measured cell, the relaxed fractional coordinates put every atom within 0.08 Å of its measured place."], "notes_on_the_results": {"notes": ["Relaxed CsSbS₂: space group P2_1/c, 16 atoms in the primitive cell, 33.84 Å³ per atom, 3.91 g/cm³", "Neighbours: Cs has 8 S at 3.64 to 3.80 Å. Sb has 4 S (3 at 2.36 to 2.56 and 1 at 3.26 Å) [SbS₃ trigonal pyramid; 1 more S at 3.87 Å]. S1 has 2 Sb at 2.47 and 2.56 Å (103° apart) and 4 Cs (1 at 3.64, 2 at 3.65 and 1 at 3.69 Å). S2 has 2 Sb at 2.36 and 3.26 Å (92° apart) and 4 Cs at 3.65 to 3.80 Å. The shortest Cs–Sb distance is 3.93 Å and Sb–Sb 3.94 Å.", "Formation energy: −0.883 eV per atom, from bcc Cs (space group Im-3m), rhombohedral Sb (space group R-3m) and orthorhombic S₈ (space group Fddd).", "Magnetism: no moments.", "r²SCAN had relaxed the crystal to 33.74 Å³ per atom.", "Band gap (r²SCANh): 2.69 eV, indirect, from a point near k = (0.54, 0.05, −0.29) to a point near k = (0.27, 0, 0). The least direct gap is 2.83 eV, at a point near k = (0.5, 0.25, 0). On this structure r²SCAN's gap is 2.17 eV, and its least direct gap is 2.32 eV. Here k is in the reciprocal axes of the conventional cell."]}, "run_times": {"this_calculation": ["r²SCAN single point, 3 runs (16 atoms): from 11 s (12 k-points) to 27 s (72 k-points) on 4 vCPUs (Intel Xeon), summing to 54 s.", "r²SCAN single point (16 atoms, 72 k-points): 7 s on 16 vCPUs (AMD EPYC).", "r²SCAN relaxation (16 atoms, 20 k-points, 8 steps): 54 s on 4 vCPUs (Intel Xeon Platinum 8488C).", "r²SCANh relaxation (16 atoms, 12 k-points, 9 steps): 2.1 min on 16 vCPUs (Intel Xeon).", "r²SCAN single point with band energies, 2 runs (16 atoms, 20 k-points): 8 s (bands at 45 k-points) and 13 s (bands at 66 k-points) on 16 vCPUs (Intel Xeon).", "r²SCAN single point with band energies, 3 runs (16 atoms, 20 k-points, bands at 15 k-points): 19 to 30 s each on 4 vCPUs (Intel Xeon), summing to 73 s.", "r²SCANh single point with band energies (16 atoms, 20 k-points, bands at 3 k-points): 18 s on 32 vCPUs (AMD EPYC).", "Together these used 63 vCPU-minutes."]}}